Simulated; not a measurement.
{"material": "amorphous B₀.₉Hf₀.₁O₁.₅₅ on Si", "family": "amorphous insulators on silicon, germanium and other cubic channels", "design": {"channel": "Si", "host": "B", "guest": "Hf", "share": 0.1, "nitrogen": 0}, "what": "one cell of amorphous B₀.₉Hf₀.₁O₁.₅₅", "formula": "Hf5B44O76", "method": "Quenched from the melt with the learned potential PET-MAD, which also gave the vibrations, and relaxed with its cell in r²SCAN (our DFT code). The gap with vibrations is from one snapshot, so its difference from the gap at rest is noisy. A gap is at Γ. It passes over one filled level for every 20 anions, and up to as many empty ones that are spread over fewer than ten atoms. The optical permittivity is from r²SCAN in VASP.", "check_against_measurements": {"summary": "This method failed its check, against internal photoemission from one group on 12 channels and photoemission from seven groups on silicon. Between channels, a change in the insulator's conduction edge over the channel's valence edge was 0.68 eV off (root mean square), where 0.5 was allowed and predicting no change gives 0.70. A change of insulator was 0.69 eV off for electrons, against 0.64, and 0.87 for holes, against 0.92. Without silica, both were about twice as far off as predicting no change. Against internal photoemission, the conduction edges of insulators other than silica lay 0.5 eV too low on silicon, on average, and 0.5 eV too high on germanium. Barriers for holes were 0.7 eV too high on average, and Al₂O₃'s and HfO₂'s on silicon 0.9 to 2.3 eV too high. Nine of the alloy channels weren't compared, SiGe among them. The channel's gap, which the barrier for electrons subtracts, is unchecked, as are the density, the permittivity and the bonds.", "properties": {}}, "caveats": ["By our own rule, a cell is partly crystallised if its cations' strongest Bragg peak is over half a perfect crystal's. Glassy ones have 0.15 to 0.4 of it, and some lie between.", "The hybrid's gaps of these glasses can miss those of real films by about 2 eV either way. Silica's is 9.9 eV against a measured 8.9 (Afanas'ev and Stesmans, 2000)."], "quench_ps": 13.8, "partly_crystallised": false, "density_g_cm3": 2.263, "optical_permittivity_zz": 2.031, "gap_ev": {"r2scan": 6.155, "hse06": 7.256, "dielectric_dependent_pbe0": 10.275, "dielectric_dependent_pbe0_with_vibrations": 9.733}, "cations": {"B": {"anions_around": 3.023, "median_bond_angstrom": 1.366}, "Hf": {"anions_around": 5.8, "median_bond_angstrom": 2.061}}, "largest_force_left_ev_angstrom": 0.148, "structure_from_learned_potential": {"lattice_angstrom": [[12.295, 0.0, 0.0], [0.0, 12.295, 0.0], [0.0, 0.0, 12.295]], "sites_fractional": [["O", 0.1754, 0.3552, 0.3821], ["O", 0.001, 0.7642, 0.1498], ["O", 0.1421, 0.3803, 0.0212], ["O", 0.7932, 0.0057, 0.3157], ["B", 0.9737, 0.1775, 0.3251], ["O", 0.655, 0.4322, 0.2607], ["B", 0.5142, 0.2406, 0.5509], ["O", 0.3089, 0.3144, 0.7125], ["B", 0.2635, 0.6264, 0.6174], ["O", 0.4456, 0.0929, 0.1888], ["O", 0.5241, 0.6574, 0.5357], ["O", 0.747, 0.5314, 0.9277], ["B", 0.2004, 0.0431, 0.6291], ["O", 0.7866, 0.7127, 0.8861], ["B", 0.7092, 0.1431, 0.7883], ["O", 0.4551, 0.206, 0.6386], ["B", 0.4643, 0.7153, 0.4591], ["B", 0.2177, 0.7997, 0.6856], ["B", 0.8418, 0.7908, 0.8294], ["B", 0.5032, 0.9187, 0.8645], ["B", 0.6136, 0.6898, 0.5928], ["Hf", 0.0603, 0.2929, 0.484], ["B", 0.8531, 0.3368, 0.2975], ["B", 0.1462, 0.3852, 0.9115], ["O", 0.0969, 0.0317, 0.6659], ["B", 0.2763, 0.1188, 0.0093], ["B", 0.2442, 0.8384, 0.1269], ["O", 0.2858, 0.8632, 0.7452], ["B", 0.9196, 0.8228, 0.1998], ["O", 0.3503, 0.4745, 0.375], ["O", 0.4754, 0.3114, 0.4778], ["B", 0.3798, 0.9351, 0.0217], ["O", 0.9836, 0.6529, 0.4169], ["O", 0.4401, 0.9704, 0.7885], ["O", 0.182, 0.7677, 0.0618], ["O", 0.324, 0.1518, 0.4087], ["B", 0.8815, 0.0143, 0.2527], ["B", 0.391, 0.1877, 0.1657], ["O", 0.6064, 0.8848, 0.8395], ["O", 0.0449, 0.124, 0.8255], ["O", 0.6752, 0.9664, 0.5286], ["O", 0.843, 0.7683, 0.2566], ["B", 0.7676, 0.438, 0.9842], ["B", 0.3988, 0.2497, 0.7222], ["O", 0.5839, 0.1414, 0.3201], ["O", 0.0381, 0.154, 0.4109], ["O", 0.373, 0.9644, 0.4514], ["O", 0.1769, 0.4797, 0.8618], ["O", 0.1176, 0.2955, 0.8534], ["O", 0.8588, 0.4313, 0.0501], ["O", 0.0282, 0.9328, 0.8151], ["B", 0.7311, 0.4881, 0.3201], ["B", 0.0284, 0.8315, 0.7686], ["O", 0.6994, 0.3527, 0.9718], ["O", 0.8113, 0.1861, 0.4688], ["O", 0.3834, 0.6617, 0.4072], ["O", 0.9161, 0.3483, 0.5717], ["O", 0.3165, 0.1899, 0.0828], ["O", 0.1171, 0.5394, 0.3361], ["Hf", 0.76, 0.2631, 0.5986], ["O", 0.436, 0.2394, 0.8269], ["B", 0.3427, 0.5622, 0.4388], ["B", 0.5126, 0.0712, 0.2752], ["Hf", 0.6982, 0.0824, 0.4201], ["O", 0.4686, 0.8977, 0.9678], ["B", 0.3075, 0.0555, 0.4579], ["O", 0.7156, 0.5872, 0.3618], ["O", 0.3992, 0.2783, 0.2281], ["B", 0.0395, 0.5611, 0.4113], ["O", 0.7928, 0.1652, 0.7201], ["O", 0.3441, 0.8777, 0.1103], ["O", 0.2882, 0.0509, 0.7019], ["O", 0.9222, 0.933, 0.1885], ["O", 0.6264, 0.2198, 0.7898], ["O", 0.1725, 0.4148, 0.2016], ["O", 0.6165, 0.2909, 0.1362], ["Hf", 0.3542, 0.3104, 0.3743], ["O", 0.3231, 0.0218, 0.9829], ["B", 0.0586, 0.0291, 0.7707], ["B", 0.1161, 0.1871, 0.8813], ["B", 0.6946, 0.8595, 0.5445], ["B", 0.1569, 0.4394, 0.3074], ["O", 0.5559, 0.2247, 0.971], ["O", 0.2618, 0.7363, 0.6032], ["O", 0.1667, 0.2536, 0.5936], ["B", 0.5401, 0.2258, 0.8607], ["B", 0.7389, 0.5191, 0.602], ["O", 0.0154, 0.4733, 0.4827], ["B", 0.1916, 0.4976, 0.7533], ["O", 0.1569, 0.4234, 0.6764], ["O", 0.705, 0.4171, 0.6162], ["B", 0.8175, 0.6184, 0.933], ["O", 0.8337, 0.4398, 0.3357], ["O", 0.9419, 0.7647, 0.7879], ["O", 0.9141, 0.6066, 0.9893], ["B", 0.3382, 0.9615, 0.7461], ["B", 0.1133, 0.4374, 0.1102], ["O", 0.2902, 0.5532, 0.5391], ["B", 0.6264, 0.2889, 0.0266], ["O", 0.1694, 0.8605, 0.2096], ["O", 0.6984, 0.0514, 0.8485], ["B", 0.9197, 0.4556, 0.5412], ["O", 0.6315, 0.7977, 0.6133], ["O", 0.6875, 0.6133, 0.6265], ["Hf", 0.8301, 0.6957, 0.3953], ["O", 0.9532, 0.2929, 0.3208], ["B", 0.4568, 0.9165, 0.397], ["O", 0.7978, 0.8907, 0.8115], ["O", 0.0254, 0.5056, 0.1119], ["O", 0.8458, 0.5356, 0.5575], ["B", 0.6804, 0.334, 0.2139], ["O", 0.9384, 0.1117, 0.2467], ["O", 0.7759, 0.2815, 0.2415], ["B", 0.1052, 0.7937, 0.1417], ["B", 0.7006, 0.9406, 0.8326], ["O", 0.2164, 0.0408, 0.5216], ["O", 0.4946, 0.8171, 0.4294], ["O", 0.6186, 0.1991, 0.5413], ["B", 0.2117, 0.3275, 0.6625], ["O", 0.1821, 0.144, 0.9571], ["O", 0.7783, 0.8067, 0.4914], ["O", 0.2367, 0.5922, 0.7212], ["O", 0.5144, 0.9654, 0.3157], ["O", 0.1089, 0.7909, 0.7041], ["B", 0.9344, 0.5154, 0.0495]]}, "structure_after_r2scan": {"lattice_angstrom": [[12.502, 1.064, -0.398], [1.064, 11.762, 0.185], [-0.398, 0.185, 13.013]], "sites_fractional": [["O", 0.133, 0.3356, 0.4016], ["O", 0.0296, 0.7786, 0.1059], ["O", 0.1856, 0.4386, 0.0726], ["O", 0.8277, 0.9313, 0.342], ["B", 0.913, 0.1438, 0.4052], ["O", 0.6666, 0.4831, 0.1993], ["B", 0.5119, 0.211, 0.5245], ["O", 0.3169, 0.2737, 0.6494], ["B", 0.2969, 0.5965, 0.6686], ["O", 0.4327, 0.0756, 0.1967], ["O", 0.4744, 0.6367, 0.5016], ["O", 0.765, 0.5807, 0.9214], ["B", 0.2379, 0.0636, 0.6258], ["O", 0.8516, 0.7352, 0.8923], ["B", 0.6909, 0.1681, 0.7761], ["O", 0.5057, 0.2384, 0.627], ["B", 0.3859, 0.6893, 0.4377], ["B", 0.26, 0.7931, 0.7236], ["B", 0.8949, 0.8237, 0.8544], ["B", 0.5459, 0.8917, 0.8568], ["B", 0.5563, 0.6827, 0.5467], ["Hf", 0.0482, 0.2614, 0.5062], ["B", 0.8306, 0.341, 0.3153], ["B", 0.1986, 0.4004, 0.9754], ["O", 0.1572, 0.0626, 0.6896], ["B", 0.3476, 0.127, 0.9889], ["B", 0.2582, 0.841, 0.0644], ["O", 0.3293, 0.8602, 0.7632], ["B", 0.9591, 0.8155, 0.1808], ["O", 0.3096, 0.4369, 0.4282], ["O", 0.4281, 0.2092, 0.457], ["B", 0.4221, 0.9159, 0.9889], ["O", 0.9056, 0.6509, 0.437], ["O", 0.4886, 0.9434, 0.7701], ["O", 0.1731, 0.8215, 0.9948], ["O", 0.2544, 0.137, 0.3558], ["B", 0.9043, 0.9805, 0.29], ["B", 0.3883, 0.1858, 0.1649], ["O", 0.6557, 0.8824, 0.8653], ["O", 0.0961, 0.172, 0.8324], ["O", 0.6329, 0.97, 0.5475], ["O", 0.8911, 0.7493, 0.2165], ["B", 0.7538, 0.4852, 0.9781], ["B", 0.4209, 0.2696, 0.6878], ["O", 0.5926, 0.0572, 0.3072], ["O", 0.001, 0.117, 0.48], ["O", 0.3022, 0.9525, 0.4427], ["O", 0.2591, 0.4591, 0.9171], ["O", 0.1456, 0.3143, 0.9421], ["O", 0.836, 0.4358, 0.05], ["O", 0.0684, 0.9806, 0.8202], ["B", 0.7299, 0.5315, 0.2695], ["B", 0.0773, 0.8656, 0.8025], ["O", 0.6626, 0.4406, 0.9603], ["O", 0.8092, 0.1374, 0.4548], ["O", 0.2987, 0.6367, 0.4336], ["O", 0.894, 0.3181, 0.5786], ["O", 0.345, 0.2048, 0.0641], ["O", 0.035, 0.526, 0.3507], ["Hf", 0.747, 0.247, 0.568], ["O", 0.4412, 0.2951, 0.789], ["B", 0.3029, 0.5309, 0.4839], ["B", 0.4926, 0.0306, 0.2837], ["Hf", 0.6979, 0.028, 0.423], ["O", 0.4954, 0.847, 0.9356], ["B", 0.2577, 0.0665, 0.4377], ["O", 0.7144, 0.6446, 0.2849], ["O", 0.3766, 0.2738, 0.2298], ["B", 0.9688, 0.5478, 0.4305], ["O", 0.7597, 0.1649, 0.6986], ["O", 0.3529, 0.8715, 0.0494], ["O", 0.3436, 0.0193, 0.6527], ["O", 0.9607, 0.9243, 0.2142], ["O", 0.6352, 0.2723, 0.8017], ["O", 0.1616, 0.4163, 0.2471], ["O", 0.6347, 0.3215, 0.1051], ["Hf", 0.3086, 0.2872, 0.3611], ["O", 0.4251, 0.0308, 0.9871], ["B", 0.1109, 0.0698, 0.7819], ["B", 0.1708, 0.2132, 0.8942], ["B", 0.6248, 0.8646, 0.5127], ["B", 0.1046, 0.428, 0.3349], ["O", 0.5337, 0.3194, 0.9469], ["O", 0.2962, 0.7116, 0.6537], ["O", 0.127, 0.3, 0.6296], ["B", 0.5376, 0.2953, 0.8454], ["B", 0.7062, 0.5117, 0.5879], ["O", 0.9736, 0.4577, 0.5043], ["B", 0.2584, 0.4688, 0.8124], ["O", 0.2035, 0.4008, 0.755], ["O", 0.6755, 0.4099, 0.567], ["B", 0.8554, 0.6311, 0.9366], ["O", 0.8143, 0.4587, 0.3265], ["O", 1.0, 0.8055, 0.8315], ["O", 0.9425, 0.5744, 0.9991], ["B", 0.3869, 0.9395, 0.7293], ["B", 0.1175, 0.4308, 0.1464], ["O", 0.2973, 0.5222, 0.59], ["B", 0.6117, 0.3608, 0.0055], ["O", 0.2122, 0.823, 0.1577], ["O", 0.6724, 0.0729, 0.8282], ["B", 0.8909, 0.4342, 0.5641], ["O", 0.554, 0.7992, 0.5458], ["O", 0.6416, 0.6144, 0.5991], ["Hf", 0.8056, 0.7516, 0.3401], ["O", 0.9097, 0.2742, 0.3768], ["B", 0.3823, 0.8971, 0.3856], ["O", 0.8293, 0.9287, 0.8344], ["O", 0.0085, 0.432, 0.1317], ["O", 0.8159, 0.5185, 0.5954], ["B", 0.6885, 0.367, 0.1831], ["O", 0.9243, 0.0843, 0.3129], ["O", 0.7632, 0.2949, 0.2478], ["B", 0.1265, 0.8053, 0.089], ["B", 0.7197, 0.9596, 0.8402], ["O", 0.2099, 0.1121, 0.527], ["O", 0.3927, 0.782, 0.3769], ["O", 0.6179, 0.1883, 0.4934], ["B", 0.2166, 0.3271, 0.6773], ["O", 0.2706, 0.1424, 0.9081], ["O", 0.6904, 0.8369, 0.4302], ["O", 0.3011, 0.556, 0.7692], ["O", 0.4581, 0.9515, 0.3453], ["O", 0.1568, 0.8021, 0.7504], ["B", 0.9305, 0.4807, 0.0587]]}, "run_times": ["r²SCAN and HSE06 on the channel's crystal in our DFT code (8 atoms): 26 s on 16 vCPUs (Intel Xeon).", "melt, quench and vibrations of the glass with PET-MAD, 6 runs (125 atoms): 3,006 to 3,530 s each on 4 vCPUs (AMD EPYC, Intel Xeon).", "r²SCAN relaxation of the glass in our DFT code, 6 runs (125 atoms): 363 to 659 s each on 16 vCPUs (AMD EPYC).", "levels of the glass in our DFT code, once with HSE06 and twice with dielectric-dependent PBE0, 6 runs (125 atoms): 236 to 703 s each on 16 vCPUs (AMD EPYC, Intel Xeon).", "melt and quench of the insulator on the channel with PET-MAD, 10 runs (244 atoms): 592 to 1,449 s each on 16 vCPUs (AMD EPYC, Intel Xeon).", "r²SCAN relaxation of the stack in our DFT code, 10 runs (244 atoms): 160 to 281 s each on 16 vCPUs (AMD EPYC, Intel Xeon)."]}